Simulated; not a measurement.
{"formula": "Lu2NiMnO6", "space_group": "P2_1/c", "property": "band gap and magnetic moments under pressure", "method": {"name": "r²SCAN+U (U = 2.4 eV on Ni and 1.7 eV on Mn), from cells of slightly less and more volume with the shape and atoms relaxed, at 0 K", "program": "dft", "known_error": "In our tests of r²SCAN on nine mostly stiff crystals without moments, the gap's dE/d ln V was on average 1.0 eV from the measured one and its dE/dP 7 meV per GPa, though a soft crystal's error per GPa can be many times that, and those tests say nothing of a magnet's slopes."}, "notes": ["The remaining notes are on the crystal's structure and ground state.", "In our tests on oxides, the gap in r²SCAN with a U missed measured ones by 0.5 eV on average, and was about as often too wide as too narrow.", "r²SCAN+U can choose the wrong magnetic order, or give one to a crystal that really has none."], "caution": "Some of these results are doubtful; see the notes after them.", "values": {"gap_slope_with_pressure_meV_per_GPa": 7.3, "gap_slope_with_log_volume_eV": -1.46, "least_direct_gap_slope_with_log_volume_eV": null, "log_moment_slope_with_log_volume": 0.23, "hydrostatic_bulk_modulus_GPa": 200}, "structure": {"cell": {"a": 5.146, "b": 5.508, "c": 8.991, "beta": 124.28}, "sites": [["Lu", "4e", 0.2266, 0.075, 0.7485], ["Ni", "2a", 0, 0, 0], ["Mn", "2d", 0.5, 0, 0.5], ["O", "4e", 0.1429, 0.1843, 0.4443], ["O", "4e", 0.26, 0.7053, 0.4381], ["O", "4e", 0.3763, 0.0422, 0.2585]], "relaxed_in": "r²SCAN+U (U = 2.4 eV on Ni and 1.7 eV on Mn)", "starting_structure": "a calculated one from the Open Quantum Materials Database"}, "ground_state": {"method": "r²SCAN+U", "program": "dft", "energy_above_hull_meV_per_atom": 0, "band_gap_eV": 2.16, "magnetic_order": "ferromagnetic"}, "notes_on_the_results": {"notes": ["With 2% less and more volume (steps of 0.02 in ln V), and the shape and atoms relaxed, in the same magnetic order, the pressure changes by +4.19 and −3.82 GPa, which is a bulk modulus of 200 GPa. Each 1% of volume changes a by 0.36%, b by 0.24% and c by 0.40%, and the angles too.", "The r²SCAN+U gap changes by +27 meV when squeezed and by −32 meV when stretched, so dE/d ln V is −1.46 eV and dE/dP is 7.3 meV per GPa.", "The least direct gap changes by +46 meV when squeezed and by −60 meV when stretched. Those make no single slope. The squeezed side alone gives a dE/d ln V of −2.32 eV and the stretched side −3.00, and neither counts as a result.", "The integral of the spin density's size, which is 0.53 μB per atom, changes by −0.44% when squeezed and by +0.48% when stretched, so d ln m/d ln V is 0.23. The net moment doesn't change."]}, "run_times": {"this_property": ["r²SCAN+U relaxation in a fixed cell, 9 runs (20 atoms, 200 k-points, spin-polarised): from 39 s (2 steps) to 74 s (4 steps) on 16 vCPUs (AMD EPYC), summing to 8.3 min.", "r²SCAN+U single point with band energies, 3 runs (20 atoms, 200 k-points, spin-polarised): from 29 s (bands at 55 k-points) to 38 s (bands at 56 k-points) on 16 vCPUs (AMD EPYC), summing to 1.7 min.", "Together these used 2.7 vCPU-hours."]}}